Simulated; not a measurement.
{"formula": "Mg2VN3", "space_group": "Cmc2_1", "property": "large polarons", "method": {"name": "r²SCAN, by Fröhlich's model and Feynman's solution of it, from the band masses, the Born charges and the vibrations at Γ", "program": "dft", "known_error": "In our tests on six simple semiconductors and halides, the electrons' coupling lay within 20% of the value that follows from measurements in five (listed by Devreese, arXiv:cond-mat/0004497) and was half of it in CuCl (whose measured phonon we took from memory), and holes, edges of d or f bands and compounds of Pb, Bi or Po weren't tested."}, "notes": ["Masses are in electron masses, at the polar phonons' energy from each band edge, and α is the Fröhlich coupling. The model leaves out short-range forces, which can trap a carrier whatever its α.", "Here k is in the reciprocal vectors of the cell that is given.", "The remaining notes are on the crystal's structure and ground state.", "The gap in r²SCAN is typically 20 to 30% too narrow, by our tests."], "values": {"electron_frohlich_coupling": 1.38, "electron_polaron_binding_meV": 128, "electron_polaron_mass_m_e": 2.1, "hole_frohlich_coupling": 1.72, "hole_polaron_binding_meV": 160, "hole_polaron_mass_m_e": 2.5, "mean_longitudinal_polar_phonon_meV": 90}, "structure": {"cell": {"a": 9.849, "b": 5.788, "c": 5.05}, "sites": [["Mg", "8b", 0.1648, 0.1661, 0], ["V", "4a", 0, 0.3361, 0.4943], ["N", "4a", 0, 0.3641, 0.1296], ["N", "8b", 0.1484, 0.1839, 0.5824]], "relaxed_in": "r²SCAN", "starting_structure": "a calculated one from the Materials Project"}, "ground_state": {"method": "r²SCAN", "program": "dft", "energy_above_hull_meV_per_atom": 0, "magnetic_order": "none"}, "notes_on_the_results": {"notes": ["ε∞ is 5.69 and ε₀ is 11.9, and 1/ε∞ − 1/ε₀, as a mean over directions, is 0.0910. The longitudinal polar modes that screen most lie between 55 and 113 meV.", "Electrons, at the zone-boundary point k = (1, 0, 0): the conductivity mass is 1.6, and α uses ⟨√m⟩² = 1.5. Summed over the polar modes, α is 1.38, and with a mean phonon of 91 meV the length √(ħ/2mω) is 5.3 Å. That is only a few atomic spacings, so the model's values are rough. The polaron is bound by 128 meV, and its mass is 2.1. With the band's anisotropy, the coupling adds to the polaron's mass, to first order, as α = 1.64 would in a round band. By direction and band, the masses run from about 0.68 to 2.9 or more, so one mass stands for them only roughly.", "Holes, at a point near k = (0.06, 0.03, 0.47): the conductivity mass is 1.7, and α uses ⟨√m⟩² = 2.4, over 2 bands. Summed over the polar modes, α is 1.72, and with a mean phonon of 91 meV the length √(ħ/2mω) is 4.2 Å. That is only a few atomic spacings, so the model's values are rough. The polaron is bound by 160 meV, and its mass is 2.5. With the band's anisotropy, the coupling adds to the polaron's mass, to first order, as α = 1.98 would in a round band. The bands' mixing, which is left out, would make the polaron heavier. By direction and band, the masses run from about 0.52 to 4.9 or more, so one mass stands for them only roughly. The band is no ellipsoid, and by a rough estimate its warping could change the polaron's mass by a tenth to a fifth.", "Each band within 0.12 eV of an edge is calculated out to 0.4 Å⁻¹ from it, and interpolated smoothly between the calculated directions. The conductivity mass is from the carriers' mean squared speed in those bands, by Boltzmann's weights. Their kT is set to two fifths of the phonons' energy, so that a parabolic band's current would be carried at that energy.", "For the coupling and the range of masses, a band is taken as a parabola in each direction, which understates α and the polaron's mass where it flattens further out. Where it doesn't reach the phonons' energy, the parabola is fitted where it comes nearest to that, and is rough. In the coupling, a split-off band counts by its Boltzmann factor at 300 K, or is left out if it's over 0.04 eV away and flat in some direction. A polaron's mass is the conductivity mass times the factor that Feynman's whole solution gives for the ellipsoid that best fits its band."]}, "run_times": {"this_property": ["r²SCAN DFPT Γ-point phonons, permittivity and Born charges with their ground state (12 atoms, 96 k-points, further k-points of its own for the field's response): 87 s on 4 vCPUs (Intel Xeon Platinum 8175M).", "r²SCAN single point with band energies, 3 runs (12 atoms, 72 k-points): from 6 s (bands at 1 k-point) to 11 s (bands at 56 k-points) on 4 vCPUs (AMD EPYC), summing to 23 s.", "r²SCAN single point with band energies (12 atoms, 72 k-points, bands at 393 k-points): 15 s on 16 vCPUs (AMD EPYC).", "Together these used 11 vCPU-minutes."]}}